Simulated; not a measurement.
{"property": "hyperfine couplings of a paramagnetic defect, as ESR and ENDOR would see them", "host": "monoclinic HfO₂", "formula": "HfO2", "defect": "Au on a site of Hf", "symbol": "Au_Hf", "charge": 0, "spin_S": "1/2", "method": "Every coupling is calculated by DFT, and not measured, in the plane-wave PAW program VASP 6.6.1 (a patched build), with the tensors as in Szász, Hornos, Marsman and Gali (Phys. Rev. B 88, 075202). Each is under its method's name: the screened hybrid HSE06; DD-PBE0, an unscreened hybrid with a share of 1/ε∞ = 0.22 of exact exchange (with ε∞ from r²SCAN in our DFT code); the meta-GGA r²SCAN; or the GGA PBEsol. With less exact exchange a trapped carrier tends to spread further. The cell has 144 sites, on r²SCAN's lattice from our DFT code, with the Γ point alone, a cutoff of 400 eV and the PAW files Au, Hf_sv and O. The starting structure and the spin came from an earlier search over sites, shapes and spins, in r²SCAN and HSE06 in our DFT code. HSE06 relaxed it at that spin, aiming at forces under 0.05 eV/Å. Each method was then made self-consistent at that one structure and spin, from HSE06's orbitals. The contact term includes VASP's perturbative term for the core's polarisation at Au and O, which VASP finds with a GGA's potential in every method. It leaves out the frozen core's polarisation at Hf. No quadrupole coupling is given for Au and Hf, as the field gradient there depends too much on the PAW file or on spin–orbit coupling. The calculation is scalar-relativistic, with no spin–orbit coupling, and so has no g shift and no orbital term. It has no vibrations either. Nuclear spins, moments and abundances are from EasySpin's table, after Stone (IAEA INDC(NDS)-0658 and 0650).", "lab_check": "For nuclei other than transition-metal guests' own, the method passed its check against 73 measured couplings of 45 centres: HSE06's median error in a coupling's size was 7%, with 65 within 30%. DD-PBE0's was 7%, r²SCAN's 10% and PBEsol's 19%. HSE06's median error in 16 measured quadrupole couplings' sizes was 8%, and 58 of 71 centres had the point group of their source's model. Signs weren't checked, and many of the measured values were read from abstracts or from others' tables. Another 8 measured centres have no finished calculation.", "known_error": "In tests in HSE06 on a few centres, the largest coupling of the atom with the most spin changed by up to 7% in a cell twice as large (5 centres, in SiC, AlN, Si₃N₄ and HfO₂), by up to 3% with a higher cutoff and finer grids (9 centres), and by under 1% when relaxed further (10). In the first two of those tests, weaker couplings changed by up to 11% and 6%. All of those were at the Γ point. For five more centres in smaller cells of InGaZnO₄, In₂O₃ and ZnO, three of them at a mean-value point, the higher cutoff and finer grids changed none by over 4%. In narrower gaps the spin reaches further, and the errors are larger: for Se⁺ in Si, in PBEsol, 512 sites on a mesh changed the nearest Si's coupling by about 20%, and a weaker one by over a factor of two. Each PAW file was tested on a few small radicals or free ions, against all-electron X2C in PySCF in the same functional, with the coupling's operator by our own code. Each isotope below has VASP's error in a for the worst test with s-like spin, and for the worst with pure p or d spin, whose a comes from polarisation alone, where there was such a test. Those errors are percentages of the all-electron HSE06 value, and a positive one lies on the side away from zero. With p or d spin, much of r²SCAN's and PBEsol's difference from HSE06 in a is this error in the core's treatment, so b and the atoms' spins compare the functionals more fairly. The field gradients weren't tested in that way. Quadrupole couplings of B, Zn, Ga, Ge and In may be somewhat off. Searching 47 defects again, with three times the random moves, found a state that was over 0.1 eV lower at 5 of their 154 stable charges (3%), all in oxides.", "definitions": "Couplings are for H = S·A·I, with the state's whole spin S, and include the sign of the isotope's magnetic moment. The isotropic part a is the contact term. The axial part b is half of the dipolar principal value of largest size, so an axial tensor has a + 2b along its axis and a − b across it. At g = 2, 28.0 MHz splits a line by 1 mT. Vzz is the electric field gradient's principal value of largest size, and η is |Vxx − Vyy|/|Vzz|. In the methods other than HSE06, b and Vzz are from the principal values whose axes lie nearest to HSE06's. An atom's spin is the net spin, in electrons, of all the space that is nearer to it than to any other atom, so a vacancy's is shared among its neighbours. The parts by angular momentum are those within its PAW sphere, which misses much of a diffuse orbital and can take in some of a neighbour's. Places are in Å from the defect's middle. They and the axes are in the Cartesian frame of the primitive cell below. A small v is a vacancy.", "notes": ["In the search this charge was never the lowest, at any Fermi level in the gap, so it would be seen only out of equilibrium, as after light or irradiation."], "structure_in_HSE06": {"in_words": "One Au lies 0.75 Å from a 7-fold site of Hf, with 4 O at 1.94 to 2.01 Å.", "atoms_as_element_x_y_z_spin": ["Au 0.00 0.00 0.00 0.01", "O -0.83 1.75 -0.11 0.01", "O -1.46 -0.94 -0.93 0.02", "O 1.00 -1.55 0.74 0.00", "O 1.40 1.05 0.98 0.00", "O 1.54 -1.64 -1.96 0.00", "O -0.36 0.64 -2.92 0.78"]}, "spin_on_all_atoms_by_element": {"HSE06": {"Au": 0.01, "Hf": -0.03, "O": 1.02}, "DD-PBE0": {"Au": 0.01, "Hf": -0.03, "O": 1.02}, "r²SCAN": {"Au": 0.01, "Hf": -0.03, "O": 1.01}, "PBEsol": {"Au": 0.02, "Hf": -0.02, "O": 1.0}}, "isotopes": {"¹⁹⁷Au": {"I": "3/2", "γ/2π_MHz/T": 0.741, "Q_barn": 0.547, "natural_abundance_percent": 100.0, "tests_on_radicals": {"with pure d spin": {"all_electron_a_in_HSE06_MHz": -179, "VASP's_error_percent": {"HSE06": -9, "PBEsol": 14}}, "with s-like spin": {"all_electron_a_in_HSE06_MHz": 2786, "VASP's_error_percent": {"HSE06": 5, "r²SCAN": 8, "PBEsol": 12}}, "VASP's_error_in_b_in_HSE06_percent": 25}}, "¹⁷O": {"I": "5/2", "γ/2π_MHz/T": -5.774, "Q_barn": -0.0256, "natural_abundance_percent": 0.038, "tests_on_radicals": {"with s-like spin": {"all_electron_a_in_HSE06_MHz": -275, "VASP's_error_percent": {"HSE06": 3, "r²SCAN": 15, "PBEsol": 6}}, "with pure p spin": {"all_electron_a_in_HSE06_MHz": -58.8, "VASP's_error_percent": {"HSE06": 5, "r²SCAN": 69, "PBEsol": 19}}, "VASP's_error_in_b_in_HSE06_percent": 2}}, "¹⁷⁷Hf": {"I": "7/2", "γ/2π_MHz/T": 1.728, "Q_barn": 3.37, "natural_abundance_percent": 18.6, "tests_on_radicals": {"with pure d spin": "none", "with s-like spin": {"all_electron_a_in_HSE06_MHz": 511, "VASP's_error_percent": {"HSE06": 10, "r²SCAN": 10, "PBEsol": 12}}, "VASP's_error_in_b_in_HSE06_percent": -7}}}, "about_the_shells": "No symmetry was imposed on the runs. The approximate point group has those of the crystal's operations that keep the nearby atoms within 0.07 Å (0.2 Å in a flexible network, if its bonds match), and the main spins and their couplings within 15%, in HSE06 or on a mesh if one was run. Spins and tensors are averaged over it, since the supercell and its k-point often have less symmetry than the defect. Where they split like nuclei by more than that, the group found is too low. A shell is the nuclei of one element that lie about as far from the defect's middle and whose principal values match within about 5% of the largest, by symmetry or by chance. Its values are their mean, and its place, neighbours and axis are those of one of them. Only the defect's own atoms, those with the most spin and the most strongly coupled are given, and none that lies nearly as close to the defect's image in the next cell. The values are for one frozen structure, whose spin can be gathered on fewer atoms than ESR finds. A real centre that hops or tunnels between like distortions shows their average, and one on another of the host's sites may differ.", "approximate_point_group": "C1", "shells": [{"nucleus": "¹⁹⁷Au", "count": 1, "role": "the defect's own", "place_Å": "0.00 0.00 0.00", "from_the_nearest_atom_with_the_most_spin_Å": 3.01, "neighbours": "4 O at 1.94 to 2.01 Å", "spin_on_each_atom": {"HSE06": 0.01, "DD-PBE0": 0.011, "r²SCAN": 0.015, "PBEsol": 0.021}, "spin_in_its_sphere_in_HSE06": {"p": -0.001, "d": 0.01}, "isotropic_a_MHz": {"HSE06": 1.01, "DD-PBE0": 1.69, "r²SCAN": 6.3, "PBEsol": 12.7}, "core's_part_of_a_in_HSE06_MHz": -1.82, "axial_b_MHz": {"HSE06": 0.48, "DD-PBE0": 0.5, "r²SCAN": 0.62, "PBEsol": 0.79}, "principal_values_in_HSE06_MHz": [1.97, 0.73, 0.34], "axis_of_b_in_HSE06": "-0.27 -0.11 0.96"}, {"nucleus": "¹⁷O", "count": 1, "role": "the one with the most spin in HSE06", "place_Å": "-0.36 0.64 -2.92", "neighbours": "2 Hf at 2.07 to 2.10 Å and 1 O at 2.36 Å", "spin_on_each_atom": {"HSE06": 0.78, "DD-PBE0": 0.767, "r²SCAN": 0.722, "PBEsol": 0.619}, "spin_in_its_sphere_in_HSE06": {"s": 0.011, "p": 0.639}, "isotropic_a_MHz": {"HSE06": -45.8, "DD-PBE0": -43.1, "r²SCAN": -88.9, "PBEsol": -25.3}, "core's_part_of_a_in_HSE06_MHz": 102, "axial_b_MHz": {"HSE06": -119, "DD-PBE0": -117, "r²SCAN": -111, "PBEsol": -93.0}, "principal_values_in_HSE06_MHz": [-283, 74.0, 71.8], "axis_of_b_in_HSE06": "0.20 -0.19 0.96", "quadrupole_coupling_eQVzz/h_MHz": {"HSE06": -13.2, "DD-PBE0": -13.0, "r²SCAN": -12.0, "PBEsol": -9.8}, "η_in_HSE06": 0.29}, {"nucleus": "¹⁷O", "count": 1, "place_Å": "-0.04 1.50 -5.10", "from_the_nearest_atom_with_the_most_spin_Å": 2.36, "neighbours": "3 Hf at 2.06 to 2.16 Å and 1 O at 2.36 Å", "spin_on_each_atom": {"HSE06": 0.177, "DD-PBE0": 0.184, "r²SCAN": 0.201, "PBEsol": 0.235}, "spin_in_its_sphere_in_HSE06": {"s": 0.006, "p": 0.155}, "isotropic_a_MHz": {"HSE06": -35.6, "DD-PBE0": -34.0, "r²SCAN": -43.9, "PBEsol": -25.3}, "core's_part_of_a_in_HSE06_MHz": 25.4, "axial_b_MHz": {"HSE06": -30.0, "DD-PBE0": -31.0, "r²SCAN": -33.3, "PBEsol": -36.8}, "principal_values_in_HSE06_MHz": [-95.6, -5.95, -5.23], "axis_of_b_in_HSE06": "-0.28 -0.49 0.83", "quadrupole_coupling_eQVzz/h_MHz": {"HSE06": -2.31, "DD-PBE0": -2.46, "r²SCAN": -2.79, "PBEsol": -3.34}, "η_in_HSE06": 0.46}, {"nucleus": "¹⁷⁷Hf", "count": 1, "place_Å": "0.85 2.28 -3.29", "from_the_nearest_atom_with_the_most_spin_Å": 2.07, "neighbours": "7 O at 2.07 to 2.16 Å", "spin_on_each_atom": {"HSE06": -0.017, "DD-PBE0": -0.016, "r²SCAN": -0.017, "PBEsol": -0.013}, "spin_in_its_sphere_in_HSE06": {"s": -0.001, "p": -0.001, "d": -0.017}, "isotropic_a_MHz": {"HSE06": -23.8, "DD-PBE0": -23.2, "r²SCAN": -23.6, "PBEsol": -19.9}, "axial_b_MHz": {"HSE06": 0.66, "DD-PBE0": 0.65, "r²SCAN": 0.68, "PBEsol": 0.52}, "principal_values_in_HSE06_MHz": [-24.7, -24.2, -22.5], "axis_of_b_in_HSE06": "0.78 -0.62 -0.06"}, {"nucleus": "¹⁷⁷Hf", "count": 1, "place_Å": "-2.18 -0.41 -2.87", "from_the_nearest_atom_with_the_most_spin_Å": 2.1, "neighbours": "7 O at 2.04 to 2.26 Å", "spin_on_each_atom": {"HSE06": -0.007, "DD-PBE0": -0.007, "r²SCAN": -0.008, "PBEsol": -0.006}, "spin_in_its_sphere_in_HSE06": {"s": -0.001, "p": -0.001, "d": -0.008}, "isotropic_a_MHz": {"HSE06": -19.6, "DD-PBE0": -19.1, "r²SCAN": -20.0, "PBEsol": -15.6}, "axial_b_MHz": {"HSE06": -0.88, "DD-PBE0": -0.85, "r²SCAN": -0.81, "PBEsol": -0.57}, "principal_values_in_HSE06_MHz": [-21.3, -19.1, -18.3], "axis_of_b_in_HSE06": "0.79 0.58 0.19"}, {"nucleus": "¹⁷O", "count": 1, "place_Å": "-1.46 -0.94 -0.93", "from_the_nearest_atom_with_the_most_spin_Å": 2.77, "neighbours": "1 Au at 1.98 Å and 2 Hf at 2.09 to 2.13 Å", "spin_on_each_atom": {"HSE06": 0.017, "DD-PBE0": 0.018, "r²SCAN": 0.019, "PBEsol": 0.022}, "spin_in_its_sphere_in_HSE06": {"s": 0.001, "p": 0.016}, "isotropic_a_MHz": {"HSE06": -5.64, "DD-PBE0": -5.47, "r²SCAN": -6.13, "PBEsol": -4.26}, "core's_part_of_a_in_HSE06_MHz": 2.57, "axial_b_MHz": {"HSE06": -3.35, "DD-PBE0": -3.41, "r²SCAN": -3.66, "PBEsol": -3.82}, "principal_values_in_HSE06_MHz": [-12.3, -2.34, -2.24], "axis_of_b_in_HSE06": "0.59 0.59 -0.55", "quadrupole_coupling_eQVzz/h_MHz": {"HSE06": -7.38, "DD-PBE0": -7.34, "r²SCAN": -7.25, "PBEsol": -7.12}, "η_in_HSE06": 0.39}, {"nucleus": "¹⁷O", "count": 1, "place_Å": "2.00 1.30 -1.81", "from_the_nearest_atom_with_the_most_spin_Å": 2.7, "neighbours": "3 Hf at 2.07 to 2.15 Å", "spin_on_each_atom": {"HSE06": 0.019, "DD-PBE0": 0.02, "r²SCAN": 0.024, "PBEsol": 0.029}, "spin_in_its_sphere_in_HSE06": {"s": 0.001, "p": 0.018}, "isotropic_a_MHz": {"HSE06": -3.04, "DD-PBE0": -2.82, "r²SCAN": -3.58, "PBEsol": -1.41}, "core's_part_of_a_in_HSE06_MHz": 2.94, "axial_b_MHz": {"HSE06": -3.77, "DD-PBE0": -3.85, "r²SCAN": -4.42, "PBEsol": -4.84}, "principal_values_in_HSE06_MHz": [-10.6, 0.86, 0.6], "axis_of_b_in_HSE06": "0.97 0.19 0.12", "quadrupole_coupling_eQVzz/h_MHz": {"HSE06": 1.15, "DD-PBE0": 1.12, "r²SCAN": 1.04, "PBEsol": 0.99}, "η_in_HSE06": 0.48}, {"nucleus": "¹⁷⁷Hf", "count": 1, "place_Å": "-1.72 2.64 -5.44", "from_the_nearest_atom_with_the_most_spin_Å": 3.49, "neighbours": "7 O at 2.04 to 2.25 Å", "spin_on_each_atom": {"HSE06": -0.001, "DD-PBE0": -0.001, "r²SCAN": -0.001, "PBEsol": -0.001}, "spin_in_its_sphere_in_HSE06": {"d": -0.001}, "isotropic_a_MHz": {"HSE06": -5.43, "DD-PBE0": -5.47, "r²SCAN": -6.47, "PBEsol": -6.7}, "axial_b_MHz": {"HSE06": 0.35, "DD-PBE0": 0.36, "r²SCAN": 0.36, "PBEsol": 0.38}, "principal_values_in_HSE06_MHz": [-5.91, -5.65, -4.74], "axis_of_b_in_HSE06": "-0.59 -0.16 0.79"}], "agreement_between_methods": {"about": "Each is against HSE06. The overlap is 1 − Σ|s − s′|/Σ(|s| + |s′|) over all atoms, and is 1 where their spins are the same. The counts and the mean are over the shells above that have a principal value of 5 MHz or more in HSE06, and the mean is of the changes' sizes, in the principal value whose axis lies nearest to that of HSE06's largest. DD-PBE0 has nearly HSE06's share of exact exchange in this host, so their agreement is little test.", "DD-PBE0": {"overlap_of_the_atoms'_spins": 0.99, "shells_with_the_same_sign_of_a": "7 of 7", "same_strongest_shell": true, "mean_change_in_the_largest_principal_value_percent": 1}, "r²SCAN": {"overlap_of_the_atoms'_spins": 0.94, "shells_with_the_same_sign_of_a": "7 of 7", "same_strongest_shell": true, "mean_change_in_the_largest_principal_value_percent": 10}, "PBEsol": {"overlap_of_the_atoms'_spins": 0.85, "shells_with_the_same_sign_of_a": "7 of 7", "same_strongest_shell": true, "mean_change_in_the_largest_principal_value_percent": 14}}, "host_crystal": {"space_group": "P2_1/c", "primitive_cell_Å": ["5.1136 0.0000 -0.0068", "0.0000 5.1816 0.0000", "-0.8647 0.0000 5.2237"], "supercell_matrix": [[-1, 2, -1], [1, 2, 1], [2, -1, -1]], "nearest_image_Å": 12.4}, "run_times": ["a rough start in PBEsol or PBEsol+U, an HSE06 relaxation, and the couplings in HSE06 and then in the three other methods, in VASP (144 atoms): 7,607 s on 16 vCPUs (AMD EPYC)."]}